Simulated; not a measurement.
{"title": "Diffusion of Si through Ni₂Al₃, by Al vacancies", "series": ["Guests in Ni₂Al₃, on the Al site", "Si in intermetallic compounds, on a host atom's site"], "method": "Plane-wave PAW DFT in our DFT code, in a neutral periodic cell of the ideal crystal, of fixed size, at 0 K, with no zero-point energy or spin–orbit coupling. The learned potential PET-MAD-S 1.6 proposed starting structures, and gives none of the values. r²SCAN relaxed them with quicker settings: a 2×2×2 k-mesh, a smearing of 0.2 eV, coarser grids, larger cores for a host's late metals, and plane waves that fade out around 390 eV. r²SCAN's energies are single points at those structures, on a 6×6×6 mesh (interpolated from a coarser one) with that cutoff at 510 eV and a search for lower electronic and magnetic states, and are extrapolated from a smearing of 0.1 eV to none. PBEsol, RPBE and optB86b-vdW gave single points on the coarse mesh, with spin only where r²SCAN has moments and with those structures stretched to each one's own lattice, and take r²SCAN's correction for the mesh.", "search": "The potential found 24 forms and tried 76 paths between them. r²SCAN then made 15 relaxations, screened the saddles that could matter by single points, and made 5 climbing-image elastic bands, from bent starts. No saddle's vibrations were calculated. The search allows one vacancy, within 5.2 Å of the guest, and at most one host atom on a wrong site, so it leaves out clusters of vacancies. This is diffusion through the perfect lattice, while in a real film grain boundaries are often much faster.", "definitions": "The migration barrier is the highest saddle of the lowest path found on which the guest can travel without end, over the defect's lowest form. The pair has to travel as a whole, so the vacancy must also get round the guest, or leave it and come back. A binding energy is positive where the two attract. The activation energies are the highest saddle over the lone guest on its site, with and without the cost of making the vacancy, and hold at low temperature while few guests are paired. But where a vacancy costs less than the binding energy, most guests on these sites are paired in equilibrium, so the one with equilibrium vacancies counts from the pair, and equals the migration barrier. Clusters aren't allowed for. A guest that prefers another sort of site has to pay that difference too. A removed host atom goes to a reservoir at either of two limits. Each is where the host meets that pure element (face-centred cubic Ni; face-centred cubic Al) or, if that comes first, where the other element's vacancies cost nothing. Each method has its own limits, which are named as in r²SCAN. These are outer bounds, which ignore antisites, the host's other compounds and any that the guest would form. A relaxation volume is by how much the defect would swell the crystal at a fixed shape (which the bulk modulus also assumes), and directions are on the conventional cell's three axes.", "known_errors": "Against measurements, the main method's activation energies with equilibrium vacancies, taken at a pure element's chemical potential or midway between the two and not at these records' narrower limits, were 51% off on average (2.25 eV, and at worst 101% too high, for Mo in MoSi₂) for 10 cases in TiC, ZrC, NbC, NiAl, MoSi₂, TiSi₂, CoSi₂ and TiN, and 9 were too high. That misses our mark for the values. The other functionals erred alike. The cell's size and the search's limits explain a part. The rest, which wasn't tested, is probably that real samples are off stoichiometry, and diffuse by clusters of defects or along boundaries. So diffusion in a real film may be many decades faster. The barrier wasn't checked apart from the other terms. In tests, a final mesh 1.6 times as dense moved 9 barriers by 0.01 eV on average (0.4% of their size, and 0.03 eV at most), and 21 vacancies' formation energies by 0.03 eV on average (1.4% of their size, and 0.13 eV at most). Cells of twice the size moved 14 barriers by 0.09 eV on average (3.0% of their size, and 0.39 eV at most), and 12 vacancies' formation energies by 0.07 eV on average (2.3% of their size, and 0.29 eV at most). VASP in our DFT code's place moved 7 barriers by 0.01 eV on average (0.3% of their size, and 0.02 eV at most), and 4 vacancies' formation energies by 0.01 eV on average (0.3% of their size, and 0.02 eV at most). The search can miss a lower path or form. Of 53 routes that a test searched again, twice as hard and with other potentials, 4 ended with a saddle or a resting form over 0.1 eV lower, and 2 with one that much higher, by up to 23% of the barrier. Binding energies are less sure in proportion. The denser mesh moved 7 of them by 0.03 eV on average (9% of their size, and 0.06 eV at most), and the larger cells moved 10 by 0.04 eV (10%, and 0.14 eV at most).", "host": {"name": "Ni₂Al₃", "structure": "Ni₂Al₃ type", "space_group": "P-3m1 (164)", "r²SCAN lattice constants, Å": [4.005, 4.005, 4.869], "r²SCAN bulk modulus, GPa": 145, "supercell": "90 sites, at least 11.96 Å from their images", "formation energy, eV per atom": {"r²SCAN": -0.64, "PBEsol": -0.62, "RPBE": -0.6, "optB86b-vdW": -0.62}, "r²SCAN mean Bader charges, e": {"Ni": -2.75, "Al": 1.83}, "r²SCAN chemical potentials, in eV from the pure elements'": {"Ni-rich": {"Ni": 0.0, "Al": -1.06}, "Al-rich": {"Ni": -1.6, "Al": 0.0}}}, "values": {"migration barrier, eV": {"r²SCAN": 1.18, "PBEsol": 1.03, "RPBE": 1.02, "optB86b-vdW": 0.98}, "vacancy's formation energy, eV": {"against pure Al": {"r²SCAN": 3.22, "PBEsol": 3.15, "RPBE": 2.77, "optB86b-vdW": 2.96}, "Ni-rich": {"r²SCAN": 2.15, "PBEsol": 2.12, "RPBE": 1.78, "optB86b-vdW": 1.93}, "Al-rich": {"r²SCAN": 3.22, "PBEsol": 3.15, "RPBE": 2.77, "optB86b-vdW": 2.96}}, "activation energy with equilibrium vacancies, eV": {"Ni-rich": {"r²SCAN": 3.17, "PBEsol": 3.0, "RPBE": 2.68, "optB86b-vdW": 2.77}, "Al-rich": {"r²SCAN": 4.23, "PBEsol": 4.04, "RPBE": 3.67, "optB86b-vdW": 3.8}}, "binding energy of the lowest pair, eV": {"r²SCAN": 0.17, "PBEsol": 0.15, "RPBE": 0.12, "optB86b-vdW": 0.13}, "activation energy at a fixed concentration of vacancies, eV": {"r²SCAN": 1.02, "PBEsol": 0.89, "RPBE": 0.9, "optB86b-vdW": 0.85}, "the path's highest hop that moves the guest": {"in which": "the guest moves 2.59 Å", "its top over the lowest pair, eV": {"r²SCAN": 1.18, "PBEsol": 1.03, "RPBE": 1.02, "optB86b-vdW": 0.94}}, "directions": "That barrier is for travel within the (0 0 1) plane or any equivalent. A vacancy that goes further than 5.2 Å from the guest wasn't tried, and might open more directions at that barrier.", "migration barrier in all three dimensions (an upper bound), eV": {"r²SCAN": 1.27, "PBEsol": 1.16, "RPBE": 1.11, "optB86b-vdW": 1.08}, "agreement": "r²SCAN, PBEsol, RPBE and optB86b-vdW put the migration barrier from 0.98 to 1.18 eV, a spread of 17% of r²SCAN's value."}, "rates": {"about": "Each is log₁₀ of a rate in s⁻¹, as ν exp(−E/kT) with that functional's energy. ν is 5 THz, the frequency in a sine-shaped well of the limiting hop's r²SCAN height, length and mass. That leaves out the entropy and the number of equivalent hops, which can add two or more decades, and an error of 0.1 eV is 0.75 decades at 400 °C.", "one pair's passages over the highest saddle": {"100 °C": {"r²SCAN": -3.3, "PBEsol": -1.2, "RPBE": -1.1, "optB86b-vdW": -0.5}, "400 °C": {"r²SCAN": 3.8, "PBEsol": 5.0, "RPBE": 5.1, "optB86b-vdW": 5.4}, "800 °C": {"r²SCAN": 7.1, "PBEsol": 7.9, "RPBE": 7.9, "optB86b-vdW": 8.1}}}, "the lowest form, in r²SCAN": {"form": "The guest is on a site of Al, 0.04 Å from its centre. Empty site: Al (2.8 Å from the guest).", "guest's nearest atoms' distances, Å": {"Ni": [2.36, 2.4, 2.4, 2.4, 2.48], "Al": [2.71, 2.71, 2.74, 2.88, 2.88]}, "guest's Bader charge, e": -0.18, "guest's Bader volume, Å³": 17.3, "guest's moment, μB": 0.0, "relaxation volume, Å³": -8.3, "atoms around the guest (x y z from it, Å)": "Ni 0.00 0.00 -2.36; Ni -1.90 1.12 -0.95; Ni 1.90 1.12 -0.95; Ni 0.00 -0.03 2.40; Ni 0.00 -2.30 -0.95; Al -1.99 1.13 1.46; Al 1.99 1.13 1.46; Al 0.00 -2.32 1.45; Al -2.01 -1.18 -1.70; Al 2.01 -1.18 -1.70"}, "the highest saddle, in r²SCAN": {"on a hop in which": "the guest moves 2.59 Å", "guest's nearest atoms' distances, Å": {"Ni": [2.13, 2.13]}, "guest's Bader charge, e": 0.44, "guest's Bader volume, Å³": 17.9, "guest's moment, μB": 0.0, "relaxation volume, Å³": -4.0, "atoms around the guest (x y z from it, Å)": "Ni -1.00 0.60 -1.78; Ni 1.02 -0.56 1.79; Al -2.92 -0.51 -0.67; Al 1.02 -2.78 0.68; Al -0.99 2.82 -0.67; Al 2.94 0.55 0.67; Al -0.96 -1.72 -2.40; Al -1.01 -1.69 2.40; Al 1.03 1.73 -2.39; Al 0.98 1.76 2.40; Ni 1.02 -0.56 -3.13; Ni -1.00 0.60 3.13"}, "path": {"about": "Energies here are r²SCAN's with the quicker settings, over form A, which is the lowest with the final ones. These hops can be repeated without end, and each round advances the guest by 2.0 Å along [1 0 0] on average.", "forms": {"A": {"energy, eV": 0.0, "form": "The guest is on a site of Al, 0.04 Å from its centre. Empty site: Al (2.8 Å from the guest)."}, "B": {"energy, eV": 0.19, "form": "The guest is on a site of Al, 0.03 Å from its centre. Empty site: Al (4.0 Å from the guest)."}, "C": {"energy, eV": 0.19, "form": "The guest is on a site of Al, 0.08 Å from its centre. Empty site: Al (2.7 Å from the guest)."}}, "hops": [{"from": "A", "to": "B", "in which": "an atom of Al moves 2.75 Å", "top, eV": 1.12}, {"from": "B", "to": "C", "in which": "an atom of Al moves 2.42 Å", "top, eV": 0.91}, {"from": "C", "to": "C", "in which": "the guest moves 2.59 Å", "top, eV": 1.15}, {"from": "C", "to": "B", "in which": "an atom of Al moves 2.42 Å", "top, eV": 0.91}, {"from": "B", "to": "A", "in which": "an atom of Al moves 2.75 Å", "top, eV": 1.12}]}, "run_times": ["r²SCAN relaxation of the perfect supercell, in our DFT code (90 atoms): 26 s on 16 vCPUs (AMD EPYC).", "r²SCAN single points at the full cutoff, on the fine mesh with a search for lower electronic states, and on the coarse mesh, in our DFT code, 9 runs (89 to 90 atoms): 24 to 33 s each on one H100.", "single points in PBEsol, RPBE, optB86b-vdW, in our DFT code, 4 runs (89 to 90 atoms): 9 to 32 s each on one H100.", "relaxations of a reference crystal or molecule in each functional, in our DFT code, 8 runs (1 to 8 atoms): 6 to 34 s each on 8 vCPUs (AMD EPYC, Intel Xeon).", "a search for forms and paths with the learned potential PET-MAD-S 1.6, which only proposes structures (89 atoms): 460 s on 8 vCPUs (Intel Xeon).", "a stretch of the search for the lowest path, which is many r²SCAN relaxations and elastic bands, in our DFT code (89 atoms): 86 s on one H100.", "a search for single sites' forms with the learned potential PET-MAD-S 1.6, which only proposes structures, 2 runs (89 to 90 atoms): 116 to 449 s each on 4 vCPUs (AMD EPYC).", "r²SCAN relaxations of one site, in our DFT code, 2 runs (89 to 90 atoms): 50 to 208 s each on 8 vCPUs (AMD EPYC, AMD EPYC 9755)."]}